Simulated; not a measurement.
{"formula": "MgWO4", "space_group": "P2/c", "property": "surface energy and band edges", "of": {"face": "(0 0 1)", "termination": "O, with O at 1.60 Å beneath it as cut"}, "method": {"name": "r²SCAN on a slab, with HSE06 for the band edges that are marked so", "program": "dft", "known_error": "In our tests on ten faces, ionisation energies were on average 0.4 eV off in HSE06 and 0.8 in r²SCAN, and up to 1.1 and 1.7 too low (MgO), and seven faces' affinities 0.3 and 0.4 eV off on average, and up to 0.9 and 1.2; the surface energy is untested."}, "notes": ["The cut isn't flat, but goes round some atoms.", "The cut breaks 13.5 Mg–O (2.06 to 2.10 Å) and 6.8 W–O (1.99 Å) bonds per nm², for the two new faces together.", "The slab is bare and stoichiometric. A learned potential (PET-OMat) chose its cut and starting positions, from which r²SCAN relaxed it, with its middle held. A reconstruction may have been missed.", "The values leave out spin–orbit coupling.", "The remaining notes are on the crystal's structure and ground state.", "A crystal with this formula and space group has been made, but this one began from another, predicted structure, and needn't have the same arrangement of atoms.", "In a wide-gap oxide of Ti, V, Nb, Ta, Mo or W, the gap in r²SCAN is typically 0 to 15% below the measured edge of absorption, by our tests."], "caution": "Some of these results are doubtful; see the notes after them.", "structure": {"cell": {"a": 5.428, "b": 5.452, "c": 5.526, "beta": 116.69}, "sites": [["Mg", "2e", 0, 0.1315, 0.25], ["W", "2f", 0.5, 0.6497, 0.25], ["O", "4g", 0.222, 0.1359, 0.6739], ["O", "4g", 0.3104, 0.3854, 0.349]], "relaxed_in": "r²SCAN", "starting_structure": "a calculated one from the Alexandria database", "slab": {"atoms": 120, "thickness_A": 24.7, "surface_cell": {"a": 5.45, "b": 10.86, "gamma": 90.0}}}, "values": {"surface_energy_J_per_m2": 0.63, "ionisation_energy_eV": 7.93, "electron_affinity_eV": 4.55, "ionisation_energy_hse06_eV": 8.7, "electron_affinity_hse06_eV": 4.3, "gap_at_face_eV": 3.38, "tensile_surface_stress_averaged_over_directions_N_per_m": 1.3, "outer_atoms_move_out_from_slab_middle_A": {"O": {"least": -1.28, "greatest": -0.57}}}, "ground_state": {"method": "r²SCAN", "program": "dft", "energy_above_hull_meV_per_atom": 51, "magnetic_order": "none"}, "notes_on_the_results": {"notes": ["Relaxing forms new Mg–O bonds of 2.09 Å in place of severed ones, and doubles the face's cell.", "It moves O atoms by up to 2.1 Å, so the values are of a face that has rearranged, and may no longer end as it was cut.", "Another cut of this face gives 0.62 J/m².", "The remaining notes are on the crystal's structure and ground state.", "The crystal lies 51 meV per atom above another structure of this formula, a measured one (COD 9013903) in space group P2/c too but 10% smaller in volume."]}, "run_times": {"this_property": ["The learned potential PET-OMat, first guess at the structure, which DFT may not use (12 atoms): 8 s on 4 vCPUs (Intel Xeon).", "The learned potential PET-OMat, screening and relaxations of candidate slabs, 3 runs (at most 128 atoms): from 2.8 min (1 face) to 10 min (14 faces) on 16 vCPUs (AMD EPYC), summing to 16 min.", "r²SCAN relaxation in a fixed cell, 8 runs (cell with vacuum): from 22 s (36 atoms, 9 k-points, 9 steps) to 71 s (108 atoms, 6 k-points, 7 steps) on 16 vCPUs (AMD EPYC), summing to 5.9 min.", "r²SCAN single point, 11 runs (cell with vacuum): from 15 s (36 atoms, 12 k-points) to 62 s (108 atoms, 9 k-points) on 16 vCPUs (AMD EPYC), summing to 5.5 min.", "r²SCAN single point, 4 runs: from 10 s (12 atoms, 84 k-points) to 24 s (36 atoms, 6 k-points, cell with vacuum) on 4 vCPUs (AMD EPYC), summing to 69 s.", "r²SCAN single point with band energies, 4 runs (cell with vacuum): from 46 s (60 atoms, 12 k-points, bands at 29 k-points) to 2.0 min (120 atoms, 8 k-points, bands at 22 k-points) on 16 vCPUs (AMD EPYC), summing to 6.3 min.", "r²SCAN single point with band energies, 2 runs (12 atoms, bands at 1 k-point): 6 s (32 k-points) and 8 s (48 k-points) on 4 vCPUs (AMD EPYC).", "HSE06 single point with band energies (12 atoms, 32 k-points, bands at 4 k-points): 10 s on 16 vCPUs (AMD EPYC).", "HSE06 single point, 4 runs (cell with vacuum): from 47 s (36 atoms, 6 k-points) to 2.6 min (72 atoms, 6 k-points) on 16 vCPUs (AMD EPYC), summing to 6.9 min.", "Together these used 11 vCPU-hours.", "These runs were for 4 cuts of its faces together."]}}